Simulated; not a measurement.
{"formula": "VCo4Zn3", "space_group": "I4/mmm", "property": "magnetocrystalline anisotropy and orbital moments", "method": {"name": "r²SCAN with spin–orbit coupling, in the projected form, by second variation, summed by tetrahedra, without the spins' canting", "program": "dft", "known_error": "On 20 ferromagnetic metals in our tests, given their measured structures and orders, it had the measured easy direction for 16 and the anisotropy constant within a factor of two for 10, but another order can reverse its sign. r²SCAN has no unique form for spins that can tilt. On 60 random magnets with small cells, in the DFT code but with smearing, older PAW data and coarser k-meshes, the spin–orbit part in its multicollinear form, which we trust less, differed from the projected form's by a median of 21%, and had the other sign for 6."}, "notes": ["The anisotropy is for 0 K, and includes the dipolar energy. We haven't tested the orbital moments against measurements.", "The remaining notes are on the crystal's structure and ground state.", "r²SCAN puts the magnetic metals Cr, Fe and Co too low in energy beside many of their compounds, so one that has been made can seem unstable, most of all where that element is among its competing phases.", "r²SCAN can give a metal moments that are too large, or that the real one lacks, and can choose the wrong order."], "caution": "The crystal's structure or ground state is in some doubt; see the notes after the results.", "values": {"anisotropy_constant_MJ_per_m3": 1.02, "anisotropy_energy_meV_per_magnetic_atom": 0.15, "easy_axis": "[1 −1 0]", "hard_axis": "[110]", "direction_is_clear_of_the_k_point_error": true, "orbital_moments_μB": {"spins along [1 −1 0]": {"Co": 0.066}, "spins along c": {"Co": 0.054}}}, "structure": {"cell": {"a": 4.058, "c": 11.406}, "sites": [["V", "2a", 0, 0, 0], ["Co", "8g", 0, 0.5, 0.1221], ["Zn", "2b", 0, 0, 0.5], ["Zn", "4e", 0, 0, 0.2507]], "relaxed_in": "r²SCAN", "starting_structure": "a calculated one from the Alexandria database"}, "ground_state": {"method": "r²SCAN", "program": "dft", "energy_above_hull_meV_per_atom": 67, "magnetic_order": "antiferromagnetic"}, "notes_on_the_results": {"notes": ["In the calculated order, spins are parallel out to 2.79 Å, and opposed in half of the Co–Co pairs at 2.87 Å and in all at 2.92 Å. The real crystal's pattern can be another.", "Spin–orbit coupling is added to the collinear state by second variation. In r²SCAN the spin moments within atomic spheres are Co ±1.33 μB.", "The easiest direction is [1 −1 0]. Spins along c cost 0.149 meV per magnetic atom more, and along [110], the hardest, 0.203. The barrier between the first two is K = 1.02 MJ/m³, to within about 0.05 from the k-points and how they are summed. The order has less symmetry than the crystal, and this is for the domain whose spins are reversed by the shortest step along [1 −1 1] and kept by that along [111].", "In meV per magnetic atom, the energy along c less that along [1 −1 0] is made of +0.130 from spin–orbit coupling in second variation with smearing, +0.013 from removing the smearing and +0.006 from the dipolar fields between the atoms (without a sample's shape). Half the change in each element's spin–orbit energy is V −0.002, Co +0.132, Zn −0.004. That splits what two elements cause together equally between them, and would add up to the first part if second order were exact.", "Orbital moments are means over a site's atoms, projected on orthogonalised (Löwdin) atomic orbitals, in second variation, and positive where parallel to the atom's spin.", "The dipolar part is summed over the spin density of the run without spin–orbit coupling. It leaves out each atom's field on itself, taking an atom to be all the points that lie nearest to it. With touching spheres as the atoms, it would be +0.005 meV per magnetic atom, in place of +0.006.", "In its projected form, r²SCAN sees the spin density only along the direction that is being tested, so a tilt of the spins away from that direction has no exchange field. Symmetry lets the spins cant when they lie along some of these directions. The projected form leaves out the energy of that canting, which can exceed the whole anisotropy, and reverse its sign.", "The finest k-mesh has 2,400 points. The directions' energies are summed on it by tetrahedra, which have no smearing but converge more slowly with the k-mesh. The density, the spin and orbital moments and the elements' shares have a Gaussian smearing of 0.1 eV. The PAW data and the cutoff, of 561 eV, are the defaults of the DFT code.", "The remaining notes are on the crystal's structure and ground state.", "In its magnetic order, a distortion strains the crystal by up to 2.1%, which is averaged out in the structure that is given."]}, "run_times": {"this_property": ["r²SCAN single point (16 atoms, 300 k-points, spin-polarised): 35 s on 8 vCPUs (Intel Xeon).", "NumPy and SciPy, dipolar sum over the spin density: 4 s on 8 vCPUs (Intel Xeon).", "r²SCAN single point with force-theorem magnetic anisotropy, continued from the converged state (16 atoms, 300 k-points, 2,400-point k-mesh for the non-self-consistent bands, spin-polarised): 5.6 min on 8 vCPUs (Intel Xeon).", "Together these used 50 vCPU-minutes."]}}